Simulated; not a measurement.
{"formula": "Y2AlSn", "space_group": "P2_1/m", "property": "electric field gradients and quadrupole couplings", "method": {"name": "r²SCAN", "program": "dft", "known_error": "In our tests on 74 crystals, 83 quadrupole couplings of various elements lay typically 10% from the measured ones, and within 25% four times in five, though small ones can be far off."}, "notes": ["The gradients are for atoms at rest. Vzz is the tensor's principal value of largest size. A coupling is the size of eQVzz/h, for the isotope's tabulated quadrupole moment Q (Stone, IAEA, INDC(NDS)-0833, 2021). A site's number counts its element's sites in the structure's order.", "Spin–orbit coupling is left out, which can move the gradients at and beside Sn. In our tests it moved some heavy elements' by next to nothing, and Bi's in Bi₂Se₃ by over half."], "caution": "Some of these results are doubtful; see the notes after them.", "values": {"sites": {"Y1": {"Vzz_1e21_V_per_m2": 1.53, "asymmetry": 0.17}, "Y2": {"Vzz_1e21_V_per_m2": 1.89, "asymmetry": 0.01}, "Al": {"Vzz_1e21_V_per_m2": -1.83, "asymmetry": 0.63, "Vzz_axis": "at 88° to its shortest bond (to Sn)", "isotope": "27Al", "quadrupole_coupling_size_MHz": 6.49, "highest_NQR_line_MHz": 1.83}, "Sn": {"Vzz_1e21_V_per_m2": -4.5, "asymmetry": 0.45}}}, "structure": {"cell": {"a": 6.037, "b": 4.18, "c": 8.774, "beta": 107.6}, "sites": [["Y", "2e", 0.2008, 0.25, 0.428], ["Y", "2e", 0.7149, 0.25, 0.9333], ["Al", "2e", 0.1286, 0.25, 0.7903], ["Sn", "2e", 0.6275, 0.25, 0.2901]], "relaxed_in": "r²SCAN", "starting_structure": "a calculated one from the Alexandria database"}, "ground_state": {"method": "r²SCAN", "program": "dft", "energy_above_hull_meV_per_atom": 58, "magnetic_order": "none"}, "notes_on_the_results": {"notes": ["By Löwdin's projections, Al's p orbital along the axis of Vzz holds 0.98 electrons, and the two across it 0.77 each on average. These counts move charge from anions to cations, so they compare only between sites with like neighbours, and to about 0.03 electron. In our tests such counts followed large changes of a gradient, but not always those of about 10%.", "At Y1, Y2 and Sn, a coarser mesh of k-points may change the gradient by up to a quarter, or by 0.04 × 10²¹ V/m² where it is small."]}, "run_times": {"this_property": ["r²SCAN single point with electric field gradients, 2 runs (8 atoms): 12 s (864 k-points) and 14 s (1,848 k-points) on 16 vCPUs (AMD EPYC).", "r²SCAN single point (8 atoms, 420 k-points): 6 s on 16 vCPUs (AMD EPYC).", "Together these used 8.5 vCPU-minutes."]}}